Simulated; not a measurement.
{"formula": "C20H28MnNa2O26", "space_group": "C2/m", "property": "Bader charges", "method": {"name": "r²SCAN+U+rVV10 (U = 1.7 eV on Mn), with Bader's analysis of the density", "program": "our DFT code", "known_error": "In our tests on over 100 crystals, our DFT code's and VASP's mean charges of an element differed by 0.01 e in the median, and by about 0.3 e at most, in perchlorates, where our DFT code's match a calculation with all the electrons."}, "notes": ["Sites are numbered by element in the order of the structure's list, and are given only where an element's atoms differ by 0.05 e or more.", "A Bader charge is not an oxidation state: in a salt it's usually smaller, and in an alloy it also counts how the atoms share the space.", "Our own script averages the atoms' charges, and gives any maximum of the density on a bond between two like atoms of a non-metal or metalloid to those atoms.", "The remaining notes are on the crystal's structure and ground state.", "In our tests on oxides of divalent Mn or Ni, the gap in r²SCAN with a U was mostly too narrow, by up to 1.8 eV.", "r²SCAN+U+rVV10 can choose the wrong magnetic order, or give one to a crystal that really has none."], "caution": "The crystal's structure or ground state is in some doubt; see the notes after the results.", "values": {"mean_charges_e": {"Na": 0.91, "Mn": 1.62, "H": 0.57, "C": 0.68, "O": -1.27}, "charges_of_unlike_sites_e": {"H1": 0.14, "H2": 0.14, "H3": 0.64, "H4": 0.64, "H5": 0.64, "H6": 0.64, "H7": 0.67, "H8": 0.63, "C1": 0.0, "C2": -0.01, "C3": -0.04, "C4": -0.04, "C5": 1.74, "C6": 1.72, "O1": -1.29, "O2": -1.27, "O3": -1.29, "O4": -1.31, "O5": -1.26, "O6": -1.28, "O7": -1.26, "O8": -1.25, "O9": -1.25}, "mean_basin_volumes_Å3": {"Na": 8.7, "Mn": 10.2, "H": 2.2, "C": 7.7, "O": 17.7}}, "structure": {"cell": {"a": 7.016, "b": 20.212, "c": 10.334, "beta": 102.4}, "sites": [["Na", "4i", 0.3172, 0, 0.3289], ["Mn", "2a", 0, 0, 0], ["H", "4h", 0, 0.1254, 0.5], ["H", "4h", 0, 0.3663, 0.5], ["H", "8j", 0.09, 0.1342, 0.0592], ["H", "8j", 0.0876, 0.3718, 0.0609], ["H", "8j", 0.1027, 0.039, 0.7686], ["H", "8j", 0.1178, 0.461, 0.933], ["H", "8j", 0.2298, 0.2491, 0.1577], ["H", "8j", 0.2233, 0.4617, 0.401], ["C", "4h", 0, 0.1788, 0.5], ["C", "4h", 0, 0.3128, 0.5], ["C", "8j", 0.1001, 0.2108, 0.6136], ["C", "8j", 0.0997, 0.2808, 0.6137], ["C", "8j", 0.1986, 0.1643, 0.7227], ["C", "8j", 0.1971, 0.3283, 0.7211], ["O", "4g", 0, 0.1051, 0], ["O", "4g", 0, 0.4013, 0], ["O", "4i", 0.0349, 0, 0.7929], ["O", "4i", 0.3149, 0, 0.094], ["O", "4i", 0.3284, 0, 0.5611], ["O", "8j", 0.2018, 0.1042, 0.6972], ["O", "8j", 0.2031, 0.3874, 0.6968], ["O", "8j", 0.2271, 0.1947, 0.1614], ["O", "8j", 0.226, 0.3125, 0.163]], "relaxed_in": "r²SCAN+U+rVV10 (U = 1.7 eV on Mn)", "starting_structure": "a measured one from the Crystallography Open Database"}, "ground_state": {"method": "r²SCAN+U+rVV10", "program": "our DFT code", "energy_above_hull_meV_per_atom": 91, "magnetic_order": "ferromagnetic", "kind_of_order_is_decided_in_this_method": false}, "notes_on_the_results": {"notes": ["The remaining notes are on the crystal's structure and ground state.", "Its volume ends 6% smaller than in the measured structure from which it began. The calculation leaves out thermal and zero-point expansion.", "The magnetic order is undecided, since the lowest states are too close to rank with confidence. The spins lie 7.0 Å or more apart and hardly couple, so they would be paramagnetic at all but the lowest temperatures."]}, "run_times": {"this_property": ["Our DFT code, r²SCAN+U+rVV10 single point with Bader charges (77 atoms, 80 k-points, spin-polarised): 2.7 min on 16 vCPUs (AMD EPYC)."]}}